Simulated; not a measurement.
{"formula": "C5H6ClN3", "space_group": "P2_1/c", "property": "band gap", "method": {"name": "HSE06, without phonons or spin–orbit coupling, but for the values that name the coupling", "program": "dft", "known_error": "In our tests on crystals of molecules or rare-gas atoms, HSE06's gap was 2 to 4.6 eV narrower than our G₀W₀'s and 3.8 narrower than one measured band gap, though 0.3 above one edge of absorption."}, "notes": ["HSE06's band edges were sought on its k-mesh, at points where the ground state's bands lie at or near their edges, and where its own levels pointed to a narrower gap. So a place that symmetry doesn't fix is usually taken from those bands, and is only rough.", "Coordinates of k are in the reciprocal axes of the conventional cell."], "values": {"band_gap_eV": 4.22, "gap_type": "indirect, but nearly direct", "valence_top_at": "near k = (0.25, 0.02, 0.33)", "conduction_bottom_at": "zone-boundary point k = (0.5, 0, 0)", "least_direct_gap_eV": 4.23, "least_direct_gap_at": "zone-boundary point k = (0.5, 0, 0)", "band_gap_with_spin_orbit_eV": 4.22}, "structure": {"cell": {"a": 11.508, "b": 3.751, "c": 13.732, "beta": 104.25}, "sites": [["C", "4e", 0.11, 0.0986, 0.1152], ["C", "4e", 0.1296, 0.561, 0.7097], ["C", "4e", 0.2039, 0.1193, 0.0701], ["C", "4e", 0.2429, 0.6917, 0.7525], ["C", "4e", 0.3179, 0.5161, 0.6192], ["H", "4e", 0.0231, 0.206, 0.0776], ["H", "4e", 0.0581, 0.5852, 0.7477], ["H", "4e", 0.262, 0.676, 0.325], ["H", "4e", 0.4006, 0.0824, 0.0034], ["H", "4e", 0.4417, 0.0506, 0.8124], ["H", "4e", 0.4951, 0.0806, 0.3701], ["N", "4e", 0.335, 0.6722, 0.7093], ["N", "4e", 0.4131, 0.0183, 0.0774], ["N", "4e", 0.4775, 0.158, 0.8817], ["Cl", "4e", 0.1842, 0.1941, 0.4515]], "relaxed_in": "r²SCAN+rVV10", "starting_structure": "a measured one from the Crystallography Open Database"}, "ground_state": {"method": "r²SCAN+rVV10", "program": "dft", "energy_above_hull_meV_per_atom": 318, "band_gap_eV": 3.43, "magnetic_order": "none"}, "notes_on_the_results": {"notes": ["At their nearest, the two edges' k-points lie 0.19 Å⁻¹ apart.", "Spin–orbit coupling doesn't change the gap in r²SCAN on this structure, and so is taken not to change HSE06's.", "The remaining notes are on the crystal's structure and ground state.", "Its volume ends 7% smaller than in the measured structure from which it began. The calculation leaves out thermal and zero-point expansion.", "Another structure of this formula, in space group P2_1/c too, made of separate C₅H₆N₃Cl molecules whose atoms are bonded differently, lies 101 meV per atom below the crystal."]}, "run_times": {"this_property": ["HSE06 single point with band energies (60 atoms, 15 k-points, bands at 9 k-points): 32 s on 16 vCPUs (Intel Xeon).", "r²SCAN single point, 2 runs (60 atoms): 7 s (18 k-points) and 22 s (72 k-points) on 16 vCPUs (Intel Xeon).", "r²SCAN single point with band energies, 2 runs (60 atoms, 18 k-points): 17 s (bands at 22 k-points) and 20 s (bands at 51 k-points) on 16 vCPUs (Intel Xeon).", "r²SCAN+SOC single point with band energies (60 atoms, 18 k-points, with a search for the band edges over many further k-points): 25 s on 16 vCPUs (Intel Xeon).", "Together these used 33 vCPU-minutes.", "Of these, the runs added for a study of the band edges with spin–orbit coupling (methods run: r²SCAN, r²SCAN+SOC) used 24 vCPU-minutes.", "A calculation may also rest on runs that weren't added for it."]}}